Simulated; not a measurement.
{"formula": "BaI2", "space_group": "P-62m", "property": "large polarons", "method": {"name": "r²SCAN+rVV10, by Fröhlich's model and Feynman's solution of it, from the band masses, the Born charges and the vibrations at Γ, with the response to a field in r²SCAN", "program": "dft", "known_error": "In our tests on six simple semiconductors and halides, the electrons' coupling lay within 20% of the value that follows from measurements in five (listed by Devreese, arXiv:cond-mat/0004497) and was half of it in CuCl (whose measured phonon we took from memory), and holes, edges of d or f bands and compounds of Pb, Bi or Po weren't tested."}, "notes": ["Spin–orbit coupling is left out. Where an edge is made of the levels of I, other than s levels, it can change that carrier's mass severalfold, and the other values change with the mass.", "Masses are in electron masses, at the polar phonons' energy from each band edge, and α is the Fröhlich coupling. The model leaves out short-range forces, which can trap a carrier whatever its α.", "The remaining notes are on the crystal's structure and ground state.", "The gap of a halide in r²SCAN+rVV10 is typically 25 to 35% too narrow, by our tests.", "With spin–orbit coupling a gap in r²SCAN+rVV10 is usually too narrow, so it needn't be nearer the real one than the gap without."], "structure": {"cell": {"a": 9.151, "c": 5.142}, "sites": [["Ba", "1a", 0, 0, 0], ["Ba", "2d", "1/3", "2/3", 0.5], ["I", "3f", 0.4072, 0, 0], ["I", "3g", 0.7431, 0, 0.5]], "relaxed_in": "r²SCAN+rVV10", "starting_structure": "a calculated one from the Materials Project"}, "values": {"electron_frohlich_coupling": 3.65, "electron_polaron_binding_meV": 49, "electron_polaron_mass_m_e": 1.2, "hole_frohlich_coupling": null, "hole_polaron_binding_meV": null, "hole_polaron_mass_m_e": null, "mean_longitudinal_polar_phonon_meV": 13}, "ground_state": {"method": "r²SCAN+rVV10", "program": "dft", "energy_above_hull_meV_per_atom": 0, "magnetic_order": "none"}, "notes_on_the_results": {"notes": ["ε∞ is 4.14 and ε₀ is 11.2, and 1/ε∞ − 1/ε₀, as a mean over directions, is 0.151. The longitudinal polar modes that screen most lie between 7 and 16 meV.", "Electrons, at Γ: the conductivity mass is 0.53, and α uses ⟨√m⟩² = 0.53. Summed over the polar modes, α is 3.65, and with a mean phonon of 13 meV the length √(ħ/2mω) is 23.7 Å. The polaron is bound by 49.2 meV, and its mass is 1.2.", "Holes, at Γ: the conductivity mass is 0.57, and α uses ⟨√m⟩² = 2.1, over 3 bands. Summed over the polar modes, α is 7.41, and with a mean phonon of 13 meV the length √(ħ/2mω) is 11.8 Å. The polaron is bound by 111 meV, and its mass is 34. With the band's anisotropy, the coupling is taken to add to the polaron's mass as α = 8.90 would in a round band. The bands' mixing, which is left out, would make the polaron heavier. By direction and band, the masses run from about 0.37 to 24 or more, so one mass stands for them only roughly. The polaron's binding and mass are unsure, since so strongly coupled a carrier may well trap itself and hop, which a large polaron's model doesn't describe. None of these numbers for the holes counts as a value, since in some directions their band turns back short of the energy at which its mass is fitted, which can make the conductivity mass several times too light, and since in r²SCAN+rVV10 another valley at L, or a flat stretch of the band, lies within 0.05 eV of their edge, and the model leaves that out."]}, "run_times": {"this_property": ["r²SCAN+rVV10 finite-difference Γ-point phonons with their ground state (9 atoms, 45 k-points): 47 s on 16 vCPUs (AMD EPYC).", "r²SCAN DFPT permittivity and Born charges with their ground state (9 atoms, 45 k-points, further k-points of its own for the field's response): 16 s on 16 vCPUs (AMD EPYC).", "r²SCAN+rVV10 single point with band energies (9 atoms, 45 k-points, bands at 42 k-points): 13 s on 16 vCPUs (AMD EPYC).", "r²SCAN+rVV10 single point with band energies, 2 runs (9 atoms, 45 k-points, bands at 5 k-points): 14 to 15 s each on 4 vCPUs (AMD EPYC).", "Together these used 22 vCPU-minutes."]}}